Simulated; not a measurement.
{"formula": "NaPdO(AsO4)", "space_group": "C2/c", "property": "orbital make-up of the electronic states", "method": {"name": "r²SCAN, with Löwdin's projections of the states", "program": "our DFT code", "known_error": "In our tests on 61 crystals, our DFT code and VASP agreed within 0.05 eV on a centre and 1 point on a share nine times in ten, but another choice of orbitals often changes a share by 10 to 60% of itself, and typically moves a centre by 0.1 eV, or by 0.3 for an early metal's d and 0.7 for a metal's p."}, "notes": ["Our DFT code projects the states on free atoms' orbitals, made orthogonal by Löwdin's method, and our own script averages over energy, so counts and shares are approximate.", "A shell's centre is the mean energy of the middle 80% of its filled states, over all its element's atoms, and its marks are the means around their 10% and 90% points. Its count includes its share of the bonds, so a formally empty shell has one too.", "What a shell has below the lowest energy that is counted, as in the 2s bands of N, O and F, is left out, so its count can be short.", "Energies are from the Fermi level, and states are counted down to −12 eV, or −17 for As 4s. A shell may have gaps between its marks, so its centre is a mean and needn't be a level. Weight in a distant band can pull a mark far out, and the centre too.", "Densities of states are of both spins, and are converged to about 5%, except beside narrow peaks and in dips. Those at the Fermi level are averaged over about 0.1 eV, so beside a steep edge they take in its tail.", "The rest of the states lies in shells that aren't named, such as most elements' outer s, or in no orbital, as between the atoms. Most metals' empty p shells aren't projected on, so their neighbours' counts and shares take in part of that weight.", "The remaining notes are on the crystal's structure and ground state.", "Without a U, r²SCAN can turn an insulating oxide or halide with moments into a metal.", "r²SCAN can give a metal moments that are too large, or that the real one lacks, and can choose the wrong order."], "caution": "The crystal's structure or ground state is in some doubt; see the notes after the results.", "structure": {"cell": {"a": 6.596, "b": 8.837, "c": 7.142, "beta": 114.97}, "sites": [["Na", "4e", 0, 0.3389, 0.25], ["Pd", "4a", 0, 0, 0], ["As", "4e", 0, 0.6897, 0.25], ["O", "4e", 0, 0.0891, 0.25], ["O", "8f", 0.1199, 0.2052, 0.6249], ["O", "8f", 0.1839, 0.4291, 0.9306]], "relaxed_in": "r²SCAN", "starting_structure": "a calculated one from the Alexandria database"}, "values": {"filled_shells": {"Pd 4d": {"electrons_per_atom": 7.9, "centre_eV": -4.58, "lower_mark_eV": -7.4, "upper_mark_eV": -1.6}, "As 4s": {"electrons_per_atom": 0.6, "centre_eV": -10.55, "lower_mark_eV": -10.9, "upper_mark_eV": -7.1}, "As 4p": {"electrons_per_atom": 1.2, "centre_eV": -6.64, "lower_mark_eV": -7.9, "upper_mark_eV": -3.6}, "O 2p": {"electrons_per_atom": 4.9, "centre_eV": -4.19, "lower_mark_eV": -7.7, "upper_mark_eV": -1.6}}, "states_at_the_fermi_level_per_eV_per_atom": 0.21, "mean_states_per_eV_per_atom_in_ranges_from_the_fermi_level": {"−1.5 to 0 eV": 0.22, "−0.3 to 0 eV": 0.2, "0 to 0.3 eV": 0.29, "0 to 1.5 eV": 0.24}, "shares_at_the_fermi_level_percent": {"O 2p": 56, "Pd 4d": 35, "As 4p": 2, "As 4s": 1, "the rest": 6}, "states_at_the_fermi_level_per_eV_per_atom_of_its_element": {"Pd 4d": 0.58, "As 4s": 0.021, "As 4p": 0.025, "O 2p": 0.18}}, "ground_state": {"method": "r²SCAN", "program": "our DFT code", "energy_above_hull_meV_per_atom": 39, "magnetic_order": "ferromagnetic", "kind_of_order_is_decided_in_this_method": false}, "notes_on_the_results": {"notes": ["Within 1.5 eV of the Fermi level the density of states, per eV and atom and averaged over about 0.1 eV, is highest (0.42) at −1.20 eV. Within 1.5 eV of the Fermi level it is lowest (0.045) at +0.95 eV.", "The remaining notes are on the crystal's structure and ground state.", "The magnetic order is undecided, since the lowest states are too close to rank with confidence."]}, "run_times": {"this_property": ["Our DFT code, r²SCAN single point with density of states (16 atoms, 294 k-points, 1,690-point k-mesh for the density of states, spin-polarised): 3.7 min on 16 vCPUs (Intel Xeon)."]}}